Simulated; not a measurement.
{"material": "amorphous SiO₂/largely crystalline HfO₂ with an oxide layer of 50% Al and 50% Ta", "family": "dipole layers between amorphous silica and largely crystalline hafnia", "design": {"dopant": "Ta", "codopant": "Al", "share": 50}, "added_cations_1e14_per_cm2": {"Al": 3.63, "Ta": 3.63}, "method": "Learned potentials made this structure. NEP89 quenched the two films, and PET-MAD relaxed them, and then, with every mass set to 25 u, melted the middle of the stack at 5000 K, held it at 3200 K for 4.5 ps, cooled it to 1400 K in 9 ps and then to 100 K, and relaxed it. r²SCAN at 500 eV (PAW, Γ point, dipole correction) then relaxed it for up to 12 steps, towards 0.12 eV/Å. Atoms tagged 0 stayed where the potentials put them, and those tagged 2 moved as one body. The undoped stacks' and crystalline oxides' values were calculated beforehand in the DFT code, with the same PAW files. A threshold shift is the vacuum step of a blank, which is the same stack with a layer of HfO₂, less this stack's.", "check_against_measurements": "This method missed its check: for six elements, differences between mean shifts were 0.32 V off, where 0.25 was allowed and predicting no change gives 0.44. That supports a large change's direction, and not its size. The other quantities are unchecked. Measured with Al alone, in other stacks: +40 mV for each 10¹⁴/cm² (Suarez-Segovia et al., IEEE Electron Device Letters), and +0.12 V for 0.56 nm of its oxide (Zheng et al., IEEE Transactions on Electron Devices, 2022).", "limits": "There is no silicon channel, gate metal or fixed charge, and the layer was put at the interface by hand. The potentials have no explicit long-range electrostatics. PET-MAD's energies favour large dipoles more than r²SCAN's do, so it probably exaggerates differences between layers. The slab's free faces can set its gap. The melt's height is fixed by an assumed volume for each oxide, which the added thickness mostly repeats.", "note": "This is one small glass. Its step scatters from glass to glass by 0.6 to 1.2 V, depending on the layer, so only the mean of many is a prediction. A state's shares are as the DFT code divides it among the atoms, and another division would give other shares.", "zero_of_the_shifts": "The blank only adds HfO₂ to HfO₂, which should shift nothing, yet its vacuum step lies 0.26 ± 0.05 V from that of the stack with no layer, for an unknown cause. So the zero of these shifts is unsure by about that much, and those from the blank were mostly more negative than the measured ones.", "threshold_shift_of_all_cells_V": {"mean": 0.101, "standard_error": 0.066, "cells": 125, "mean_from_the_stack_with_no_layer": 0.368}, "r2SCAN": {"vacuum_step_hafnia_less_silica_eV": -1.591, "slab_gap_eV": 3.877, "highest_filled_state_shares": {"O": 0.95, "Si": 0.03, "Hf": 0.01, "Ta": 0.0, "Al": 0.01}, "lowest_empty_state_shares": {"O": 0.41, "Si": 0.01, "Hf": 0.3, "Ta": 0.28, "Al": 0.0}, "threshold_shift_V": 0.071, "largest_force_left_eV_per_angstrom": 0.113, "dopants": {"Al": {"effective_coordination_number": 4.18, "oxygen_bond_angstrom": 1.805, "share_of_its_oxygens_on_Si": 0.28, "share_of_its_oxygens_on_Hf": 0.44}, "Ta": {"effective_coordination_number": 4.83, "oxygen_bond_angstrom": 1.938, "share_of_its_oxygens_on_Si": 0.2, "share_of_its_oxygens_on_Hf": 0.5}}, "Si_O_Si_bridges": 44, "oxygens_on_one_Si": 9, "O_O_bonds": 0}, "structure_from_the_learned_potentials": {"cell_angstrom": [10.5, 10.5, 29.0], "elements": "O Si O Si O O O Si O O Si Si O O Si Si O Si O Si O O O O O O Si O O Si Si O Si O O O O O O O O O Si O Si Si Si Si O O O O O O O O Si Si O O O O Si Si O O Si O O O O Si O O Hf O Hf O O O O O O O Hf Hf O Hf O O O O O O O O O O O Hf O Hf O O O Hf Hf O Hf O Hf O O O O Hf O O O O O Hf Hf Hf O Hf O Hf O O O O O Hf Hf O Hf Hf Hf O Hf O Hf O O Ta Al O O Al O Ta O O O Al O O O Al O O O O Ta Ta O O", "tags": "100110101110011100010110001110011100100000011001011110001000101100111110121121111111111222122111222222212111222122212121222111112221211222211122111111111111111111111111", "positions_angstrom": [[5.634, 1.058, 12.008], [8.084, 5.656, 6.488], [2.458, 1.23, 7.684], [0.417, 2.424, 12.948], [4.115, 6.088, 9.802], [4.621, 7.228, 5.393], [2.41, 3.009, 9.762], [8.967, 0.831, 7.072], [4.079, 7.158, 12.206], [5.344, 8.369, 10.323], [2.831, 3.385, 11.286], [7.81, 8.662, 6.689], [7.625, 8.585, 8.322], [8.358, 7.05, 10.484], [3.147, 6.339, 11.077], [6.514, 9.141, 9.441], [8.011, 5.58, 8.116], [2.859, 3.557, 5.655], [8.404, 7.239, 6.161], [8.265, 8.388, 11.47], [5.014, 1.647, 7.13], [6.48, 0.392, 14.376], [9.746, 2.676, 11.837], [6.356, 9.006, 6.057], [0.539, 3.223, 7.852], [4.599, 8.04, 7.856], [5.824, 2.448, 11.172], [9.049, 4.575, 10.223], [6.875, 7.86, 12.391], [5.016, 5.669, 5.807], [3.93, 6.607, 8.282], [7.431, 9.629, 10.678], [1.231, 7.395, 9.096], [2.594, 4.952, 11.642], [9.648, 1.973, 6.123], [4.716, 5.544, 7.385], [0.829, 0.384, 10.727], [10.43, 6.488, 8.84], [6.643, 5.344, 5.723], [5.637, 10.237, 8.646], [2.336, 6.854, 8.04], [2.965, 3.714, 7.266], [6.07, 1.26, 8.278], [7.144, 3.25, 11.599], [5.388, 8.179, 11.932], [10.417, 3.417, 6.334], [4.815, 8.59, 6.327], [6.312, 0.689, 15.955], [9.85, 0.458, 8.366], [9.74, 9.144, 10.6], [3.976, 1.109, 14.228], [1.922, 2.553, 12.312], [1.874, 7.201, 10.587], [3.967, 4.629, 5.06], [7.546, 1.38, 7.63], [0.984, 8.976, 8.932], [5.164, 0.404, 13.397], [3.644, 0.997, 6.542], [3.87, 9.921, 6.112], [9.304, 4.615, 6.103], [4.433, 3.219, 11.466], [1.226, 3.705, 5.351], [8.955, 5.974, 9.42], [8.662, 3.89, 11.645], [8.76, 9.914, 6.284], [3.258, 1.998, 5.295], [0.044, 10.106, 9.537], [4.684, 9.334, 12.988], [5.933, 2.17, 9.585], [8.766, 4.911, 12.862], [0.266, 0.827, 13.375], [2.073, 2.758, 8.218], [8.429, 5.104, 20.259], [3.272, 9.053, 22.118], [8.701, 1.441, 18.408], [8.128, 3.773, 15.348], [1.52, 7.939, 22.404], [3.132, 5.206, 19.388], [1.526, 7.863, 20.171], [6.258, 5.463, 18.978], [10.01, 5.603, 18.454], [8.55, 7.995, 20.249], [1.062, 0.161, 19.977], [5.776, 0.271, 19.214], [4.449, 9.656, 18.263], [6.77, 3.861, 19.918], [4.905, 8.306, 20.268], [10.271, 0.026, 23.507], [8.519, 4.123, 23.933], [5.018, 4.123, 23.94], [5.128, 10.236, 16.526], [8.522, 1.317, 23.882], [1.522, 9.377, 23.93], [4.504, 7.407, 15.136], [0.233, 3.394, 14.198], [1.601, 3.033, 20.139], [10.27, 9.053, 22.117], [8.519, 9.375, 23.932], [5.02, 6.566, 23.883], [3.272, 5.273, 23.509], [10.267, 1.276, 21.922], [3.272, 0.022, 23.509], [1.517, 6.567, 23.876], [1.65, 1.297, 16.232], [1.516, 1.319, 23.879], [10.484, 9.18, 19.405], [10.142, 4.078, 19.849], [8.61, 2.66, 20.236], [6.77, 0.024, 23.509], [3.273, 3.803, 22.118], [8.518, 2.688, 22.407], [8.591, 10.4, 19.636], [6.766, 3.804, 22.119], [3.272, 1.276, 21.927], [5.021, 9.374, 23.936], [1.465, 1.484, 18.559], [6.765, 6.527, 21.927], [4.937, 3.106, 20.263], [6.768, 9.055, 22.117], [1.103, 8.453, 17.642], [10.27, 6.525, 21.922], [8.519, 7.939, 22.406], [6.769, 5.272, 23.511], [3.303, 7.043, 19.714], [7.3, 2.97, 18.129], [0.197, 6.674, 16.912], [10.273, 2.739, 18.318], [6.738, 4.086, 16.539], [1.523, 4.125, 23.932], [3.271, 6.526, 21.925], [5.024, 1.317, 23.885], [3.21, 3.861, 15.104], [8.521, 6.564, 23.876], [3.471, 2.122, 15.89], [8.039, 6.563, 18.842], [10.271, 3.801, 22.117], [5.02, 7.936, 22.408], [1.522, 2.687, 22.405], [10.271, 5.273, 23.506], [2.488, 9.168, 15.213], [6.872, 9.374, 20.001], [6.637, 8.223, 18.308], [5.019, 2.686, 22.409], [6.769, 1.278, 21.925], [5.663, 2.215, 16.158], [5.857, 7.278, 16.578], [8.535, 9.127, 16.335], [7.07, 8.374, 15.688], [1.818, 8.908, 12.748], [3.136, 8.206, 13.81], [7.766, 0.361, 16.725], [0.295, 9.788, 12.289], [9.986, 5.951, 15.337], [9.155, 8.031, 17.656], [3.181, 2.6, 18.035], [9.442, 4.558, 14.421], [4.169, 7.662, 17.843], [2.697, 10.392, 17.964], [5.124, 5.339, 16.23], [3.337, 3.517, 19.598], [7.408, 6.061, 16.865], [10.09, 9.334, 15.512], [10.325, 0.225, 17.794], [9.232, 8.745, 12.787], [3.27, 5.723, 15.465], [1.217, 9.863, 16.3], [2.083, 5.937, 16.846], [2.392, 6.569, 14.106]]}, "structure_after_r2SCAN": {"cell_angstrom": [10.5, 10.5, 29.0], "elements": "O Si O Si O O O Si O O Si Si O O Si Si O Si O Si O O O O O O Si O O Si Si O Si O O O O O O O O O Si O Si Si Si Si O O O O O O O O Si Si O O O O Si Si O O Si O O O O Si O O Hf O Hf O O O O O O O Hf Hf O Hf O O O O O O O O O O O Hf O Hf O O O Hf Hf O Hf O Hf O O O O Hf O O O O O Hf Hf Hf O Hf O Hf O O O O O Hf Hf O Hf Hf Hf O Hf O Hf O O Ta Al O O Al O Ta O O O Al O O O Al O O O O Ta Ta O O", "tags": "100110101110011100010110001110011100100000011001011110001000101100111110121121111111111222122111222222212111222122212121222111112221211222211122111111111111111111111111", "positions_angstrom": [[5.694, 1.057, 11.968], [8.084, 5.656, 6.488], [2.458, 1.23, 7.684], [0.392, 2.389, 12.934], [4.108, 6.068, 9.797], [4.621, 7.228, 5.393], [2.399, 3.006, 9.763], [8.967, 0.831, 7.072], [4.077, 7.15, 12.176], [5.361, 8.327, 10.284], [2.818, 3.368, 11.289], [7.81, 8.662, 6.689], [7.625, 8.585, 8.322], [8.357, 7.037, 10.466], [3.133, 6.318, 11.06], [6.518, 9.136, 9.43], [8.011, 5.58, 8.116], [2.859, 3.557, 5.655], [8.404, 7.239, 6.161], [8.27, 8.367, 11.455], [5.014, 1.647, 7.13], [6.564, 0.31, 14.302], [9.712, 2.651, 11.833], [6.356, 9.006, 6.057], [0.539, 3.223, 7.852], [4.599, 8.04, 7.856], [5.824, 2.46, 11.152], [9.068, 4.57, 10.224], [6.883, 7.815, 12.364], [5.016, 5.669, 5.807], [3.93, 6.607, 8.282], [7.416, 9.616, 10.686], [1.229, 7.395, 9.088], [2.593, 4.938, 11.646], [9.648, 1.973, 6.123], [4.716, 5.544, 7.385], [0.834, 0.365, 10.736], [10.43, 6.488, 8.84], [6.643, 5.344, 5.723], [5.637, 10.237, 8.646], [2.336, 6.854, 8.04], [2.965, 3.714, 7.266], [6.07, 1.26, 8.278], [7.119, 3.297, 11.586], [5.408, 8.149, 11.889], [10.417, 3.417, 6.334], [4.815, 8.59, 6.327], [6.442, 0.531, 15.897], [9.85, 0.458, 8.366], [9.724, 9.149, 10.597], [4.069, 1.067, 14.192], [1.898, 2.54, 12.306], [1.862, 7.183, 10.58], [3.967, 4.629, 5.06], [7.546, 1.38, 7.63], [0.984, 8.976, 8.932], [5.24, 0.37, 13.339], [3.644, 0.997, 6.542], [3.87, 9.921, 6.112], [9.304, 4.615, 6.103], [4.415, 3.187, 11.47], [1.226, 3.705, 5.351], [8.963, 5.961, 9.413], [8.654, 3.89, 11.641], [8.76, 9.914, 6.284], [3.258, 1.998, 5.295], [0.042, 10.104, 9.539], [4.726, 9.324, 12.909], [5.932, 2.19, 9.568], [8.769, 4.898, 12.867], [0.257, 0.798, 13.363], [2.073, 2.758, 8.218], [8.562, 4.932, 20.116], [3.443, 8.807, 22.005], [8.868, 1.278, 18.298], [8.144, 3.747, 15.378], [1.691, 7.693, 22.29], [3.402, 5.055, 19.305], [1.672, 7.684, 20.056], [6.476, 5.112, 18.681], [10.184, 5.516, 18.372], [8.68, 7.788, 20.142], [1.303, 0.012, 19.826], [5.941, 0.089, 19.122], [4.581, 9.528, 18.174], [6.959, 3.617, 19.813], [5.088, 8.093, 20.167], [10.442, -0.22, 23.393], [8.69, 3.878, 23.819], [5.189, 3.877, 23.827], [5.401, 9.896, 16.451], [8.693, 1.072, 23.768], [1.693, 9.132, 23.817], [4.641, 7.342, 14.992], [0.206, 3.335, 14.197], [1.775, 2.896, 20.049], [10.441, 8.808, 22.004], [8.69, 9.13, 23.819], [5.191, 6.32, 23.77], [3.443, 5.027, 23.395], [10.438, 1.03, 21.808], [3.443, -0.223, 23.396], [1.688, 6.322, 23.762], [1.74, 1.284, 16.13], [1.687, 1.073, 23.766], [10.672, 9.056, 19.286], [10.292, 3.963, 19.765], [8.787, 2.475, 20.149], [6.941, -0.222, 23.395], [3.444, 3.558, 22.004], [8.69, 2.442, 22.293], [8.765, 10.22, 19.52], [6.937, 3.559, 22.006], [3.443, 1.031, 21.813], [5.192, 9.128, 23.822], [1.617, 1.41, 18.449], [6.936, 6.281, 21.813], [5.11, 2.897, 20.165], [6.939, 8.809, 22.003], [1.308, 8.399, 17.538], [10.441, 6.28, 21.809], [8.69, 7.693, 22.293], [6.94, 5.027, 23.397], [3.466, 6.898, 19.569], [7.43, 2.719, 18.045], [0.382, 6.604, 16.833], [10.411, 2.645, 18.236], [6.773, 4.019, 16.599], [1.694, 3.88, 23.819], [3.442, 6.281, 21.812], [5.195, 1.071, 23.772], [3.346, 3.839, 15.016], [8.692, 6.319, 23.763], [3.566, 2.101, 15.824], [8.199, 6.404, 18.68], [10.442, 3.556, 22.004], [5.191, 7.691, 22.294], [1.693, 2.442, 22.292], [10.442, 5.028, 23.392], [2.694, 9.174, 15.12], [7.043, 9.187, 19.899], [6.791, 8.04, 18.206], [5.19, 2.44, 22.296], [6.94, 1.033, 21.812], [5.736, 2.015, 16.179], [6.038, 7.259, 16.404], [8.737, 9.017, 16.182], [7.311, 8.264, 15.508], [1.843, 8.879, 12.722], [3.203, 8.165, 13.723], [7.931, 0.227, 16.609], [0.305, 9.75, 12.291], [10.092, 5.874, 15.312], [9.332, 7.946, 17.55], [3.321, 2.547, 17.939], [9.437, 4.517, 14.422], [4.301, 7.557, 17.729], [2.905, 10.391, 17.76], [5.25, 5.322, 16.141], [3.515, 3.372, 19.54], [7.544, 6.011, 16.715], [10.296, 9.25, 15.393], [10.506, 0.126, 17.697], [9.236, 8.704, 12.776], [3.399, 5.691, 15.416], [1.404, 9.831, 16.197], [2.25, 5.828, 16.849], [2.43, 6.574, 14.139]]}, "run_times": ["melt and quench of 2 cells with the learned potential PET-MAD, 64 runs (168 atoms): 2,241 to 5,120 s each on 4 vCPUs (AMD EPYC, Intel Xeon).", "r²SCAN relaxation, 128 runs (168 atoms): 85 to 1,260 s each on 16 vCPUs (AMD EPYC, Intel Xeon).", "HSE06 single point, 3 runs (168 atoms): 426 to 1,190 s each on 16 vCPUs (AMD EPYC, Intel Xeon)."]}